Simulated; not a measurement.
{"fragment": "SiH2Cl2", "formula": "SiH2Cl2", "covered_by": "O*, 23 in the cell, or 17.0 a nm²", "face": "Mo₃Si(110)", "about": "Part of a network of reactions for the thermal atomic layer deposition of Mo3Si on itself. The slab was cut from the crystal at rev-vdW-DF2's lattice (a = 4.891 Å), and is 6.7 Å thick, with its lowest 44% of atoms held and Si outermost. In rev-vdW-DF2 it had the lowest surface energy of 15 endings of 5 low-index faces that aren't polar, each in its smallest cell, at chemical potentials midway between those of the film's equilibria with its two neighbouring solids. In rev-vdW-DF2's tests of this slab with Cl, CO and an adatom, a finer k-mesh than the energies' moved an energy of adsorption by up to 0.008 eV (0.5%), a wider cell (where the site was the same) by 0.005 eV (0.3%), and more held layers by 0.05 eV (3.1%), where the percentages are of those energies' mean size.", "method": "Plane-wave PAW DFT in our DFT code. rev-vdW-DF2 made the structures and vibrations, from starts that learned potentials proposed, and r²SCAN+rVV10, optB88-vdW and RPBE are single points on those structures. optB88-vdW is close kin to rev-vdW-DF2, so their agreement shows little. RPBE has no dispersion, so it binds large fragments too weakly, to the slab and to each other. A star marks what is adsorbed. Energies are electronic, with no zero-point energy unless they say so. PET-MAD ran with D3 dispersion. The slab is Mo48Si24, with its lowest 32 atoms held, in a cell of 1.35 nm² by 27.5 Å, with a dipole correction. Its k-mesh is 2×2 shifted for structures and 3×3 shifted for energies, which are extrapolated from a Gaussian smearing of 0.2 eV. Each energy had a search for lower electronic states. rev-vdW-DF2's also tested for a magnet, and the other methods have spin only where it found one. In a bond or a structure the slab's atoms are marked (s) and the layer's (l), and z is from the slab's highest atom under the layer alone. Atoms count as bonded within 1.22 times the sum of their covalent radii plus 0.1 Å, and hollows of different stacking aren't told apart. Wavenumbers are with the slab held still, so by the reduced mass the stretch of a bond to one of its atoms is too low, by up to about half where that atom is much the lighter. The layer is held still too, so the stretch of a heavy atom's bond to one of its light atoms can be several times too low. The layer's copies are spectators, and whatever the equation names is added to them. Every structure has that same count, which stay whole on the slab but are arranged anew, and its energy is taken against the layer alone, as its own search arranged it, which needn't be the lowest way. What is added can squeeze the spectators into the rest of a small cell, which can cost more than on a wide face at this coverage. Only a metal atom that is added, bare or in a complex, may bond to spectators, and not if one of its ligands is their like. Any other bond to one counts as another species, and so as another step. Whether such a layer would form, or last at a process's temperature, isn't tested here.", "the_layer_alone_in_rev-vdW-DF2": {"copies_by_their_bonds": {"O to 2 Mo and 1 Si": 15, "O to 1 Mo and 1 Si": 3, "O to 2 Si": 2, "O to 1 Mo and 2 Si": 1, "O to 4 Mo and 1 Si": 1, "O to 3 Mo and 1 Si": 1}, "copies_under_a_slab_atom": 3, "it_rebuilds_the_face": "It moves atoms of the slab by up to about 1.2 Å."}, "known_errors": ["Against 9 binding energies of H, O and small molecules on Ru, Rh and Ir, derived from measurements, the mean absolute error was 0.33 eV (29% of the mean size) in rev-vdW-DF2, 0.49 (43%) in r²SCAN+rVV10, 0.33 (29%) in optB88-vdW and 0.29 (25%) in RPBE. In rev-vdW-DF2, all of them were too strong. RPBE's error is mostly that of NH₃ and two alkanes, which it binds too weakly or not at all. In rev-vdW-DF2, 7 differences between them of over 0.2 eV (0.61 on average) were 25% off, and 100% had the right sign. So rev-vdW-DF2 missed our pass mark (0.2 eV and 25%, with differences under 50% off and 85% right in sign). Trends between faces are barely tested. No measured case had a halogen, a precursor or a large ligand, or was on Mo or a compound.", "That check is of clean faces. Among spectators only two values were checked, water's binding among O on Ru and CO's barrier to burning among O on Rh (with 0.44 of a layer, against the measured 0.5), and the mean absolute error was 0.18 eV (20% of the mean size) in rev-vdW-DF2, 0.33 (37%) in r²SCAN+rVV10, 0.18 (21%) in optB88-vdW and 0.27 (30%) in RPBE. These are too few for a pass.", "A lower arrangement may exist. A fragment that is no step's reactant has seldom had such a start.", "Of 161 random states and tops on covered faces, a search twice as long from another seed found one lower by over 0.1 eV for 29 (18%), by 1.12 eV at most, and only a higher one for 25. It found one for 1 of the 2 that had none.", "In 14 random cases with no spin in the narrower cells, VASP's r²SCAN+rVV10 gave the saddles' heights over their two ends within 0.008 eV of this program's on average (1.0% of their mean size), and 0.04 eV at worst."], "search": "The learned potential PET-MAD relaxed 112 starts, and then 96 changes to the lowest. The starts brought the free molecule down onto the layer or into a hole in it, or took its poses from the clean face, so a lower form may lie behind a barrier. Some were set aside, as two spectators came within bonding distance (34 starts); one of the slab's atoms left its site (17 starts); it bonded to a spectator (8 starts). Another learned potential relaxed the lowest again. DFT relaxed 3 of the proposed structures.", "reaction": "SiH2Cl2(g) → SiH2Cl2*", "its_energy_eV": {"covered": {"rev-vdW-DF2": -0.42, "r²SCAN+rVV10": -0.46, "optB88-vdW": -0.53, "RPBE": 0.14, "range": "0.67 eV, 173% of their mean size (0.11 eV without RPBE)", "signs": "differ, but only by RPBE's"}, "clean": {"rev-vdW-DF2": -1.57, "r²SCAN+rVV10": -1.67, "optB88-vdW": -1.44, "RPBE": -0.77}}, "rise_from_the_clean_face_eV": {"rev-vdW-DF2": 1.14, "r²SCAN+rVV10": 1.21, "optB88-vdW": 0.91, "RPBE": 0.91, "range": "0.30 eV, 29% of their mean size (0.30 eV without RPBE)", "signs": "agree"}, "in_rev-vdW-DF2": {"bonded": "no bond to the slab", "bonded_on_the_clean_face": "Si to 2 Mo and 2 Si; H to 1 Mo (×2)", "bonds_to_the_slab_Å": "none, and the nearest contact is 2.74 Å", "own_bonds_Å": {"Cl1–Si2": 2.04, "Si2–H3": 1.48, "Si2–H4": 1.48, "Si2–Cl5": 2.11}, "bader_charge_e": 0.08, "bader_charges_e": {"Cl1": -0.73, "Si2": 2.73, "H3": -0.62, "H4": -0.61, "Cl5": -0.7}, "work_function_eV": {"the_layer_alone": 6.62, "with_it": 6.34}, "wavenumbers_cm-1": "14 31 56 62 78 98 194 466 553 585 674 823 916 2206 2246", "to_the_nearest_spectators_Å": ["Cl5–O(l) 3.04", "Cl5–O(l) 3.08", "H4–O(l) 3.08"], "structure_Å": "Cl1 0.00 0.00 5.10; Si2 0.16 -0.04 3.06; H3 -1.06 0.53 2.46; H4 0.54 -1.39 2.60; Cl5 1.74 1.26 2.55; O(l) 1.46 1.36 -0.47; O(l) 4.09 1.21 0.55; O(l) 1.34 -2.85 0.00"}, "notes": ["SiH2Cl2* is bound differently on the clean face (Si to 2 Mo and 2 Si; H to 1 Mo (×2)), so the two faces' values are of unlike states."], "doubts": ["Some of these results are doubtful; see the notes after them."], "notes_on_the_results": {"doubts": ["SiH2Cl2*, with the layer, moves an atom of the slab by about 1.68 Å, so it doesn't simply lie on the face as that was cut.", "On PET-MAD 26 of 112 starts of SiH2Cl2* broke up, so it may split where it reaches the slab, as most of those starts put it in a ready hole in the layer. Its state is only the lowest that stayed whole.", "In rev-vdW-DF2 2 of 3 starts of SiH2Cl2* on the clean face didn't stay as they were. The lowest of those became SiHCl2* + H*, 0.31 eV above the given state, which may be short-lived."]}, "run_times": ["a search for a fragment's layers with the learned potential PET-MAD (104 atoms): 3,660 s on 16 vCPUs (AMD EPYC).", "anneals by molecular dynamics, and relaxations with a learned potential, and not DFT (95 atoms): 125 s on one shared H100.", "relaxations with a learned potential, and not DFT, 2 runs (95 to 100 atoms): 1 to 3 s each on one shared H100.", "rev-vdW-DF2 relaxation of a slab in our DFT code, 8 runs (95 to 100 atoms): 105 to 357 s each on 16 vCPUs (AMD EPYC, Intel Xeon).", "rev-vdW-DF2 single point on a slab in our DFT code, with a search for lower electronic states, 6 runs (95 to 100 atoms): 29 to 627 s each on 16 vCPUs (AMD EPYC, Intel Xeon).", "a search for a fragment's poses with the learned potential PET-MAD (77 atoms): 263 s on 16 vCPUs (AMD EPYC).", "a search for a fragment's poses among spectators with the learned potential PET-MAD (100 atoms): 1,886 s on 16 vCPUs (Intel Xeon).", "r²SCAN+rVV10 single point on a slab in our DFT code, with a search for lower electronic states, 3 runs (95 to 100 atoms): 237 to 358 s each on 16 vCPUs (AMD EPYC, Intel Xeon).", "optB88-vdW single point on a slab in our DFT code, with a search for lower electronic states, 3 runs (95 to 100 atoms): 60 to 153 s each on 16 vCPUs (AMD EPYC, Intel Xeon).", "RPBE single point on a slab in our DFT code, with a search for lower electronic states, 3 runs (95 to 100 atoms): 59 to 115 s each on 16 vCPUs (AMD EPYC, Intel Xeon).", "rev-vdW-DF2 force constants of an adsorbate by finite differences in our DFT code (100 atoms): 922 s on 16 vCPUs (Intel Xeon)."]}